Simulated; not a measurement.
{"formula": "NiMnP2O7", "space_group": "C2", "property": "shifts of the vibrations at Γ with pressure", "method": {"name": "harmonic modes at Γ, from force constants by displacements in r²SCAN+U, in cells with 2% less and more volume, with the shape and atoms relaxed, in the same magnetic order", "program": "The DFT code, with our own scripts for the modes and their slopes", "known_error": "We haven't tested a magnet's slopes against measurement, but in 14 insulators without moments, half of 62 measured slopes, all under 10 cm⁻¹ per GPa, were met within 0.4."}, "notes": ["A Grüneisen parameter is −d ln ν/d ln V, and a slope is that times the frequency over the bulk modulus, both at zero pressure and 0 K.", "In our tests, two codes' Grüneisen parameters differed by up to 0.15 for lines above 170 cm⁻¹, and mostly by up to 0.4 for those from 90 to 150, and none under 90 was compared. For a line near 90 cm⁻¹ that pressure softens fast, they were −5.9 and −4.4.", "Polar modes are taken at their transverse frequencies.", "The cell's angles change too, so the axes' changes needn't add up to the volume's.", "The remaining notes are on the crystal's structure and ground state.", "In our tests on oxides, the gap in r²SCAN with a U missed measured ones by 0.5 eV on average, and was about as often too wide as too narrow.", "r²SCAN+U can choose the wrong magnetic order, or give one to a crystal that really has none."], "values": {"highest_mode_slope_cm-1_per_GPa": 5.3, "highest_mode_gruneisen_parameter": 0.65, "least_gruneisen_parameter_of_modes_from_50_cm-1": -0.8, "modes": [{"frequency_cm-1": 84, "symmetry": "B", "allowed_in": "Raman and infrared", "gruneisen_parameter": 6.1, "slope_cm-1_per_GPa": 3.8, "kinetic_energy_and_motion": "Mn 76%, O 15%; stretches Mn–O"}, {"frequency_cm-1": 142, "symmetry": "A", "allowed_in": "Raman and infrared", "gruneisen_parameter": 1.1, "slope_cm-1_per_GPa": 1.1, "kinetic_energy_and_motion": "O 83%; bends P₂O₇ groups"}, {"frequency_cm-1": 146, "symmetry": "B", "allowed_in": "Raman and infrared", "gruneisen_parameter": -0.8, "slope_cm-1_per_GPa": -0.8, "kinetic_energy_and_motion": "O 68%, Ni 20%; bends P₂O₇ groups"}, {"frequency_cm-1": 169, "symmetry": "B", "allowed_in": "Raman and infrared", "gruneisen_parameter": 0.5, "slope_cm-1_per_GPa": 0.6, "kinetic_energy_and_motion": "Mn 41%, O 40%"}, {"frequency_cm-1": 179, "symmetry": "A", "allowed_in": "Raman and infrared", "gruneisen_parameter": -0.51, "slope_cm-1_per_GPa": -0.7, "kinetic_energy_and_motion": "O 44%, Mn 39%"}, {"frequency_cm-1": 212, "symmetry": "B", "allowed_in": "Raman and infrared", "gruneisen_parameter": 0.36, "slope_cm-1_per_GPa": 0.6, "kinetic_energy_and_motion": "O 86%; turns P₂O₇ groups"}, {"frequency_cm-1": 215, "symmetry": "B", "allowed_in": "Raman and infrared", "gruneisen_parameter": 3.56, "slope_cm-1_per_GPa": 5.7, "kinetic_energy_and_motion": "Ni 70%, O 19%"}, {"frequency_cm-1": 215, "symmetry": "A", "allowed_in": "Raman and infrared", "gruneisen_parameter": 0.32, "slope_cm-1_per_GPa": 0.5, "kinetic_energy_and_motion": "O 65%, Ni 28%; bends P₂O₇ groups"}, {"frequency_cm-1": 272, "symmetry": "B", "allowed_in": "Raman and infrared", "gruneisen_parameter": 1.73, "slope_cm-1_per_GPa": 3.5, "kinetic_energy_and_motion": "Ni 42%, O 38%"}, {"frequency_cm-1": 294, "symmetry": "A", "allowed_in": "Raman and infrared", "gruneisen_parameter": 1.63, "slope_cm-1_per_GPa": 3.5, "kinetic_energy_and_motion": "O 59%, Ni 20%; turns P₂O₇ groups"}, {"frequency_cm-1": 318, "symmetry": "A", "allowed_in": "Raman and infrared", "gruneisen_parameter": 1.97, "slope_cm-1_per_GPa": 4.6, "kinetic_energy_and_motion": "O 53%, Mn 19%, Ni 16%"}, {"frequency_cm-1": 356, "symmetry": "B", "allowed_in": "Raman and infrared", "gruneisen_parameter": 2.02, "slope_cm-1_per_GPa": 5.3, "kinetic_energy_and_motion": "O 64%, P 18%; turns P₂O₇ groups"}, {"frequency_cm-1": 366, "symmetry": "B", "allowed_in": "Raman and infrared", "gruneisen_parameter": 1.09, "slope_cm-1_per_GPa": 2.9, "kinetic_energy_and_motion": "O 94%; bends P₂O₇ groups"}, {"frequency_cm-1": 391, "symmetry": "A", "allowed_in": "Raman and infrared", "gruneisen_parameter": 0.47, "slope_cm-1_per_GPa": 1.4, "kinetic_energy_and_motion": "O 95%; bends P₂O₇ groups"}, {"frequency_cm-1": 421, "symmetry": "A", "allowed_in": "Raman and infrared", "gruneisen_parameter": 1.41, "slope_cm-1_per_GPa": 4.4, "kinetic_energy_and_motion": "O 83%; bends P₂O₇ groups"}, {"frequency_cm-1": 425, "symmetry": "B", "allowed_in": "Raman and infrared", "gruneisen_parameter": 0.26, "slope_cm-1_per_GPa": 0.8, "kinetic_energy_and_motion": "O 87%; bends P₂O₇ groups"}, {"frequency_cm-1": 510, "symmetry": "A", "allowed_in": "Raman and infrared", "gruneisen_parameter": 1.03, "slope_cm-1_per_GPa": 3.9, "kinetic_energy_and_motion": "O 92%; bends P₂O₇ groups"}, {"frequency_cm-1": 513, "symmetry": "B", "allowed_in": "Raman and infrared", "gruneisen_parameter": 0.27, "slope_cm-1_per_GPa": 1.0, "kinetic_energy_and_motion": "O 62%, P 34%; bends P₂O₇ groups"}, {"frequency_cm-1": 522, "symmetry": "A", "allowed_in": "Raman and infrared", "gruneisen_parameter": 0.17, "slope_cm-1_per_GPa": 0.7, "kinetic_energy_and_motion": "O 63%, P 35%; bends P₂O₇ groups"}, {"frequency_cm-1": 529, "symmetry": "B", "allowed_in": "Raman and infrared", "gruneisen_parameter": 0.51, "slope_cm-1_per_GPa": 2.0, "kinetic_energy_and_motion": "O 77%, P 22%; bends P₂O₇ groups"}, {"frequency_cm-1": 566, "symmetry": "B", "allowed_in": "Raman and infrared", "gruneisen_parameter": 0.68, "slope_cm-1_per_GPa": 2.8, "kinetic_energy_and_motion": "O 74%, P 25%; bends P₂O₇ groups"}, {"frequency_cm-1": 575, "symmetry": "A", "allowed_in": "Raman and infrared", "gruneisen_parameter": 0.52, "slope_cm-1_per_GPa": 2.2, "kinetic_energy_and_motion": "O 83%, P 17%; bends P₂O₇ groups"}, {"frequency_cm-1": 713, "symmetry": "A", "allowed_in": "Raman and infrared", "gruneisen_parameter": 0.4, "slope_cm-1_per_GPa": 2.1, "kinetic_energy_and_motion": "P 59%, O 41%; stretches P–O symmetrically"}, {"frequency_cm-1": 929, "symmetry": "B", "allowed_in": "Raman and infrared", "gruneisen_parameter": 0.76, "slope_cm-1_per_GPa": 5.2, "kinetic_energy_and_motion": "O 86%; stretches P–O"}, {"frequency_cm-1": 1023, "symmetry": "A", "allowed_in": "Raman and infrared", "gruneisen_parameter": 0.57, "slope_cm-1_per_GPa": 4.3, "kinetic_energy_and_motion": "O 74%, P 26%; stretches P–O"}, {"frequency_cm-1": 1062, "symmetry": "B", "allowed_in": "Raman and infrared", "gruneisen_parameter": 0.73, "slope_cm-1_per_GPa": 5.7, "kinetic_energy_and_motion": "O 64%, P 36%; stretches P–O antisymmetrically"}, {"frequency_cm-1": 1073, "symmetry": "A", "allowed_in": "Raman and infrared", "gruneisen_parameter": 0.71, "slope_cm-1_per_GPa": 5.6, "kinetic_energy_and_motion": "O 65%, P 35%; stretches P–O"}, {"frequency_cm-1": 1076, "symmetry": "B", "allowed_in": "Raman and infrared", "gruneisen_parameter": 0.61, "slope_cm-1_per_GPa": 4.9, "kinetic_energy_and_motion": "O 88%; stretches P–O antisymmetrically"}, {"frequency_cm-1": 1102, "symmetry": "A", "allowed_in": "Raman and infrared", "gruneisen_parameter": 0.64, "slope_cm-1_per_GPa": 5.2, "kinetic_energy_and_motion": "O 60%, P 40%; stretches P–O antisymmetrically"}, {"frequency_cm-1": 1119, "symmetry": "B", "allowed_in": "Raman and infrared", "gruneisen_parameter": 0.65, "slope_cm-1_per_GPa": 5.3, "kinetic_energy_and_motion": "O 59%, P 41%; stretches P–O antisymmetrically"}], "bulk_modulus_GPa": 135, "percent_change_of_axes_for_1_percent_of_volume": {"a": 0.34, "b": 0.39, "c": 0.32}}, "structure": {"cell": {"a": 6.536, "b": 8.378, "c": 4.507, "beta": 102.61}, "sites": [["Ni", "2a", 0, 0, 0], ["Mn", "2a", 0, 0.3781, 0], ["P", "4c", 0.2157, 0.6757, 0.4094], ["O", "2b", 0, 0.6331, 0.5], ["O", "4c", 0.1265, 0.1837, 0.2872], ["O", "4c", 0.2023, 0.8316, 0.2365], ["O", "4c", 0.2461, 0.5313, 0.2155]], "relaxed_in": "r²SCAN+U (U = 2.4 eV on Ni and 1.7 eV on Mn)", "starting_structure": "a calculated one from the Materials Project"}, "ground_state": {"method": "r²SCAN+U", "program": "dft", "energy_above_hull_meV_per_atom": 0, "magnetic_order": "antiferromagnetic"}, "notes_on_the_results": {"notes": ["A separate calculation of its harmonic spectrum, by frozen waves, found no imaginary mode at its own wavevectors."]}, "run_times": {"this_property": ["r²SCAN+U relaxation in a fixed cell, 7 runs (22 atoms, 144 k-points, spin-polarised): from 45 s (2 steps) to 70 s (5 steps) on 16 vCPUs (AMD EPYC), summing to 6.7 min.", "r²SCAN+U finite-difference Γ-point phonons with their ground state, 3 runs (22 atoms, 40 k-points, spin-polarised): 6.3 to 9.2 min each on 16 vCPUs (Intel Xeon), summing to 22 min.", "Together these used 7.7 vCPU-hours."]}}